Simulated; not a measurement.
{"property": "binding of a point defect to a dislocation", "host": "Si", "host_structure": "diamond-cubic", "dislocation": "90° Shockley partial", "burgers_vector": "1/6⟨112⟩, 2.22 Å long", "line": "⟨110⟩", "glide_plane": "{111}", "form": "glide set, with the single-period reconstruction, which in r²SCAN lies 0.06 eV/Å above the lowest form found", "defect": "B in place of Si", "series": ["Substitutes for Si, and its vacancy, at the 90° Shockley partial (single period) in Si, by defect", "B in place of Si at the dislocations of Si, by dislocation", "Substitutional B at the 90° Shockley partial (single period) in diamond-cubic elements, by host"], "definition": "The defect's energy in the perfect crystal less that at its best place found at the core, each over the same cell without it, so that a positive value means attraction. The defect is defined by the atoms added and removed, and may take any shape. The main value has the Fermi level at the middle of each method's own gap, and on each side the charge that HSE06 makes stable there, among those found. The cores' own bands keep their filling.", "cell": "A periodic cell of 576 atoms, 15.4 Å long along the line, has two straight dislocations of opposite sign, joined by a ribbon of intrinsic stacking fault. Each lies 19 Å from the nearest other, and the cell was strained to cancel its mean stress, except along the line. One dislocation takes the defect.", "method": "Plane-wave PAW DFT in our DFT code, at 0 K, with no vibrations or spin–orbit coupling. Every run has a cutoff of 330 eV (the middle of its fade, and below the program's default for many elements) and Gaussian smearing of 0.01 eV. r²SCAN relaxed the structures, at its own lattice. The values in HSE06 and a dielectric-dependent r²SCAN hybrid (8.5% exact exchange, which is 1/ε∞ in r²SCAN) are single points on those. Each supercell's energy follows our DFT code's search for lower electronic states, magnetic ones included. The reference is a perfect supercell of 576 atoms with the same length along the line. Forces are under 0.02 eV/Å, at the k-point (¼, ¼, ¼). Charged cells have Kumagai and Oba's correction, with r²SCAN's static permittivity (a mean of 11.7), and the two cells are aligned by the potential at the atoms farthest from the cores. A charge counts only where our own test finds its carriers bound to the defect, and not spread through the cell or along a core. A carrier that only a hybrid's own relaxation would trap is missed.", "search": "At the core the learned potential PET-MAD made 64 relaxations, from unlike sites and from random leaps. At each charge of the main search another learned potential relaxed 44 starts. DFT relaxed 12 structures: the lowest of those and some sites picked for their strain or bonding, and at other charges its own lowest and some with a bond opened. The perfect crystal was searched likewise, with 3 in DFT.", "known_errors": "This kind of calculation missed its small check against measurements. In Si, r²SCAN binds neutral O 44% and neutral B 90% more strongly than measured, and neutral Au 53% more weakly, though measurements average over sites. A weaker check of sites, mostly against images of nitride alloys, passed with 9 of 10: in eight cases in GaN, AlN and diamond (four from one experiment) r²SCAN puts the solute on the observed side of the core, as its size alone would, and in GaN it picks the dislocation that gathers more Al, but not the one that gathers more Mg. Binding energies in other hosts, and the charge levels, are unchecked. In 15 repeats, a cell with 1.8 times the atoms changed r²SCAN's binding by 0.025 eV (3%) on average, and by up to 0.08 eV (20%) for a charged dopant in GaAs. In 5, a longer line changed it by 0.016 eV (1%) on average. In 29 random cases, two searches from different seeds, one twice as wide and neither with exchanges of atoms, gave main values within 0.05 eV in 25. For a vacancy and an interstitial in SiC they differed by 0.6 and 0.7 eV (19 and 66%). In 6 cases the energy at some charge differed by over 0.1 eV, so the other charges and the levels are less sure. On 67 bindings in 14 semiconductors, r²SCAN in VASP differed by 0.024 eV (2%) on average, and at most by 0.18 eV (43%), for Cu in InP. That leaves out five in which VASP ended in another spin state, and those in which it gave no value. In 58 tests of r²SCAN, PBEsol and RPBE on small cells, these settings gave forces within 0.5% of those at 600 eV with the default cores.", "charge": {"at_the_core": -1, "in_the_perfect_crystal": -1}, "binding_energy_eV": {"r²SCAN": 0.43, "HSE06": 0.44, "dielectric-dependent r²SCAN hybrid": 0.44}, "agreement": "All find attraction. They span 0.01 eV, or 2% of their mean size.", "by_charge": {"+1": {"r²SCAN at the core": "leaves holes in a band", "r²SCAN in the perfect crystal": "leaves holes in a band"}, "0": {"r²SCAN at the core": "leaves holes in a band", "r²SCAN in the perfect crystal": "leaves holes in a band"}, "−1": {"r²SCAN at the core": "4 Si at 2.02–2.07 Å, 0.0 μB", "r²SCAN in the perfect crystal": "4 Si at 2.08 Å, 0.0 μB", "binding_eV": {"r²SCAN": 0.43, "HSE06": 0.44}}}, "charge_levels": {"about": "Transitions between the charges that count, in eV above the perfect crystal's valence edge, so with no shallow, hydrogen-like ones. HSE06 has only the charges that r²SCAN makes stable in or near its gap, at the core or in the crystal. The core's are given only within the window in which the clean core stays neutral, as judged by the clean array's bands and by opening a bond to trap two carriers.", "r²SCAN": {"crystal's_gap": 0.77, "in_the_perfect_crystal": "none found", "window": [0.08, 0.59], "at_the_core": "none found", "binding_eV_with_the_Fermi_level_at_the_window's_ends": [0.43, 0.43]}, "HSE06": {"crystal's_gap": 1.15, "in_the_perfect_crystal": "none found", "window": [0.1, 0.98], "at_the_core": "none found", "binding_eV_with_the_Fermi_level_at_the_window's_ends": [0.44, 0.44]}}, "by_place": {"about": "r²SCAN's binding at each unlike place that it relaxed, with the charge −1 there and in the perfect crystal.", "columns": ["x from the core's middle (Å)", "y", "the clean site's volume (% over the crystal's)", "nearest atoms", "binding (eV)"], "rows": [[-0.4, -3.7, -6.1, "4 Si at 2.02–2.07 Å", 0.43], [2.8, -3.6, -5.0, "4 Si at 2.03–2.07 Å", 0.3], [-1.4, -2.8, -3.9, "4 Si at 2.03–2.07 Å", 0.3], [-8.3, 9.9, 0.0, "4 Si at 2.08–2.09 Å", 0.0, "between the dislocations"], [-2.1, 0.4, 1.1, "4 Si at 2.03–2.17 Å", -0.2], [0.6, 3.5, 6.3, "4 Si at 2.09–2.18 Å", -0.47]]}, "structures_in_r²SCAN": {"about": "Of the main states. Atoms are given in Å from the guest, with z along the line, and at the core y normal to {111}. The crystal's nearest neighbours are 2.36 Å apart. A Löwdin charge depends on its basis, and suits only a comparison of the two places.", "clean_core": {"period_ang": 3.85, "in_7.70_ang_of_line": {"rings_of_3_4_5_or_7_atoms": {"5": 2, "7": 6}, "atoms_without_their_four_usual_neighbours": {}}, "shortest_and_longest_bonds_ang": {"Si–Si": [2.31, 2.45]}, "least_and_greatest_bond_angle_deg": [97, 134]}, "at_the_core": {"ang_from_the_core's_middle": 3.7, "side": "the extra half-plane's (compressed)", "clean_site's_Voronoi_volume_percent_over_the_crystal's": -6.1, "clean_site's_neighbours": {"Si": 4}, "electron's_potential_energy_at_the_clean_site_over_the_far_atoms'_eV": 0.29, "nearest_atoms": "4 Si at 2.02–2.07 Å", "ang_off_its_site": 0.01, "host_atoms_that_moved_over_0.3_bonds": 0, "Lowdin_charge_e": -0.81, "moment_added_to_the_cell_muB": 0.0, "charge_correction_eV": 0.06, "atoms": ["B 0.00 0.00 0.00", "Si -0.01 -2.02 0.02", "Si 1.87 0.74 0.20", "Si -0.90 0.74 1.66", "Si -0.87 0.73 -1.73", "Si -0.59 3.07 1.51", "Si 1.66 3.07 0.62", "Si 3.15 0.09 -1.67", "Si -2.16 -2.93 0.02", "Si 1.05 -2.99 -1.84", "Si -3.15 0.16 1.88", "Si -3.14 0.16 -1.92", "Si 1.05 -2.99 1.91", "Si -0.02 0.01 3.76", "Si 3.14 0.10 2.08", "Si -0.02 0.00 -3.78", "Si -0.58 3.03 -2.28"]}, "in_the_perfect_crystal": {"nearest_atoms": "4 Si at 2.08 Å", "ang_off_its_site": 0.0, "host_atoms_that_moved_over_0.3_bonds": 0, "Lowdin_charge_e": -0.76, "moment_added_to_the_cell_muB": 0.0, "charge_correction_eV": 0.06, "atoms": ["B 0.00 0.00 0.00", "Si -1.96 -0.69 0.00", "Si 0.00 2.08 0.00", "Si 0.98 -0.69 1.70", "Si 0.98 -0.69 -1.70", "Si -2.19 -3.07 0.00", "Si -1.08 3.08 1.87", "Si -1.08 3.08 -1.87", "Si -3.27 -0.01 1.87", "Si -3.27 -0.01 -1.87", "Si 2.16 3.08 0.00", "Si 1.09 -3.07 1.90", "Si 3.26 -0.01 1.90", "Si 1.09 -3.07 -1.90", "Si 3.26 -0.01 -1.90", "Si 0.01 -0.01 3.78", "Si 0.01 -0.01 -3.78"]}}, "run_times": ["r²SCAN relaxation of the host alone in the dipole's cell, with a search for lower electronic states, in our DFT code (576 atoms): 340 s on 32 vCPUs (AMD EPYC).", "a search of a defect's sites and shapes, with the learned potential PET-MAD, 2 runs (576 atoms): 214 to 253 s each on 16 vCPUs (AMD EPYC).", "r²SCAN relaxation of the defect in the dipole's cell, with a search for lower electronic states, in our DFT code, 12 runs (576 atoms): 25 to 53 s each on one H100.", "relaxations with a learned potential, and not DFT, 6 runs (576 atoms): 5 to 12 s each on one shared H100.", "HSE06 single point of the defect in the dipole's cell, with a search for lower electronic states, in our DFT code (576 atoms): 46 s on one H100.", "HSE06 single point of the host alone in the dipole's cell, with a search for lower electronic states, in our DFT code (576 atoms): 47 s on one H200.", "r²SCAN relaxation of carriers that the clean core traps, in the dipole's cell, with a search for lower electronic states, in our DFT code, 2 runs (576 atoms): 328 to 1,663 s each on 32 vCPUs (AMD EPYC).", "dielectric-dependent r²SCAN hybrid single point of the defect in the dipole's cell, with a search for lower electronic states, in our DFT code (576 atoms): 62 s on one H100.", "dielectric-dependent r²SCAN hybrid single point of the host alone in the dipole's cell, with a search for lower electronic states, in our DFT code (576 atoms): 59 s on one H200.", "r²SCAN relaxation of the host alone in the perfect supercell, with a search for lower electronic states, in our DFT code (576 atoms): 321 s on 32 vCPUs (AMD EPYC).", "r²SCAN relaxation of the defect in the perfect supercell, with a search for lower electronic states, in our DFT code, 3 runs (576 atoms): 310 to 708 s each on 32 vCPUs (AMD EPYC).", "HSE06 single point of the defect in the perfect supercell, with a search for lower electronic states, in our DFT code (576 atoms): 45 s on one H200.", "HSE06 single point of the host alone in the perfect supercell, with a search for lower electronic states, in our DFT code (576 atoms): 47 s on one H100.", "dielectric-dependent r²SCAN hybrid single point of the defect in the perfect supercell, with a search for lower electronic states, in our DFT code (576 atoms): 60 s on one H200.", "dielectric-dependent r²SCAN hybrid single point of the host alone in the perfect supercell, with a search for lower electronic states, in our DFT code (576 atoms): 56 s on one H200."]}